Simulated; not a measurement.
{"formula": "Fe4Pt", "space_group": "I4/m", "property": "orbital make-up of the electronic states", "method": {"name": "r²SCAN, with Löwdin's projections of the states", "program": "our DFT code", "known_error": "In our tests on 61 crystals, our DFT code and VASP agreed within 0.05 eV on a centre and 1 point on a share nine times in ten, but another choice of orbitals often changes a share by 10 to 60% of itself, and typically moves a centre by 0.1 eV, or by 0.3 for an early metal's d and 0.7 for a metal's p."}, "notes": ["Our DFT code projects the states on free atoms' orbitals, made orthogonal by Löwdin's method, and our own script averages over energy, so counts and shares are approximate.", "A shell's centre is the mean energy of the middle 80% of its filled states, over all its element's atoms, and its marks are the means around their 10% and 90% points. Its count includes its share of the bonds, so a formally empty shell has one too.", "Energies are from the Fermi level, and states are counted down to −12 eV. A shell may have gaps between its marks, so its centre is a mean and needn't be a level. Weight in a distant band can pull a mark far out, and the centre too.", "Densities of states are of both spins, and are converged to about 5%, except beside narrow peaks and in dips. Those at the Fermi level are averaged over about 0.1 eV, so beside a steep edge they take in its tail.", "The rest of the states lies in shells that aren't named, such as most elements' outer s, or in no orbital, as between the atoms. Most metals' empty p shells aren't projected on, so their neighbours' counts and shares take in part of that weight.", "These states are calculated without spin–orbit coupling, which would split Pt 5d.", "The remaining notes are on the crystal's structure and ground state.", "r²SCAN puts the magnetic metals Cr, Fe and Co too low in energy beside many of their compounds, so one that has been made can seem unstable, most of all where that element is among its competing phases.", "r²SCAN can give a metal moments that are too large, or that the real one lacks, and can choose the wrong order."], "structure": {"cell": {"a": 6.597, "c": 2.901}, "sites": [["Fe", "8h", 0.1899, 0.3944, 0], ["Pt", "2a", 0, 0, 0]], "relaxed_in": "r²SCAN", "starting_structure": "a calculated one from the Alexandria database"}, "values": {"filled_shells": {"Fe 3d": {"electrons_per_atom": 6.7, "centre_eV": -2.81, "lower_mark_eV": -5.0, "upper_mark_eV": -1.0}, "Pt 5d": {"electrons_per_atom": 9.0, "centre_eV": -4.34, "lower_mark_eV": -6.1, "upper_mark_eV": -1.8}}, "states_at_the_fermi_level_per_eV_per_atom": 0.53, "mean_states_per_eV_per_atom_in_ranges_from_the_fermi_level": {"−1.5 to 0 eV": 0.93, "−0.3 to 0 eV": 0.44, "0 to 0.3 eV": 0.53, "0 to 1.5 eV": 0.67}, "shares_at_the_fermi_level_percent": {"Fe 3d": 71, "Pt 5d": 12, "the rest": 18}, "states_at_the_fermi_level_per_eV_per_atom_of_its_element": {"Fe 3d": 0.47, "Pt 5d": 0.31}}, "ground_state": {"method": "r²SCAN", "program": "our DFT code", "energy_above_hull_meV_per_atom": 5, "magnetic_order": "ferromagnetic"}, "notes_on_the_results": {"notes": ["Within 1.5 eV of the Fermi level the density of states, per eV and atom and averaged over about 0.1 eV, is highest (1.79) at −1.30 eV. Within 1.5 eV of the Fermi level it is lowest (0.39) at −0.25 eV."]}, "run_times": {"this_property": ["Our DFT code, r²SCAN single point with density of states (5 atoms, 13×13×13 k-mesh, 25×25×25 k-mesh for the density of states, spin-polarised): 65 s on 16 vCPUs (AMD EPYC)."]}}